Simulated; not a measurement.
{"formula": "Rh2Ga", "space_group": "Pnma", "property": "Bader charges", "method": {"name": "r²SCAN, with Bader's analysis of the density", "program": "our DFT code", "known_error": "In our tests on over 100 crystals, our DFT code's and VASP's mean charges of an element differed by 0.01 e in the median, and by about 0.3 e at most, in perchlorates, where our DFT code's match a calculation with all the electrons."}, "notes": ["Sites are numbered by element in the order of the structure's list, and are given only where an element's atoms differ by 0.05 e or more.", "A Bader charge is not an oxidation state: in a salt it's usually smaller, and in an alloy it also counts how the atoms share the space.", "Our own script averages the atoms' charges, and gives any maximum of the density on a bond between two like atoms of a non-metal or metalloid to those atoms.", "Electrons between the atoms, as in an electride, count as an atom's unless the density has a maximum there."], "structure": {"cell": {"a": 5.254, "b": 4.109, "c": 7.636}, "sites": [["Rh", "4c", 0.0306, 0.25, 0.2222], ["Rh", "4c", 0.1753, 0.25, 0.568], ["Ga", "4c", 0.1928, 0.25, 0.9005]], "relaxed_in": "r²SCAN", "starting_structure": "a calculated one from the Alexandria database"}, "values": {"mean_charges_e": {"Rh": -0.33, "Ga": 0.67}, "charges_of_unlike_sites_e": {"Rh1": -0.27, "Rh2": -0.39}, "mean_basin_volumes_Å3": {"Rh": 15.3, "Ga": 10.6}}, "ground_state": {"method": "r²SCAN", "program": "our DFT code", "energy_above_hull_meV_per_atom": 0, "magnetic_order": "none"}, "run_times": {"this_property": ["Our DFT code, r²SCAN single point with Bader charges (12 atoms, 540 k-points): 1.8 min on 4 vCPUs (Intel Xeon)."]}}